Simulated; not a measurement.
{"formula": "AgCd2GaSe4", "space_group": "Pmn2_1", "property": "band gap", "method": {"name": "HSE06, without phonons or spin–orbit coupling, but for the values that name the coupling", "program": "dft", "known_error": "In our tests on 80 compounds of Cu or Ag, HSE06 missed the measured gap by 0.35 eV on average, and was usually too narrow."}, "structure": {"cell": {"a": 8.481, "b": 7.217, "c": 6.912}, "sites": [["Ag", "2a", 0, 0.1579, 0], ["Cd", "4b", 0.2466, 0.3252, 0.495], ["Ga", "2a", 0, 0.8228, 0.4997], ["Se", "2a", 0, 0.1367, 0.6183], ["Se", "2a", 0, 0.822, 0.1513], ["Se", "4b", 0.2369, 0.6744, 0.6128]], "relaxed_in": "r²SCAN+rVV10", "starting_structure": "a calculated one from the Open Quantum Materials Database"}, "values": {"band_gap_eV": 1.53, "gap_type": "direct", "valence_top_at": "Γ", "conduction_bottom_at": "Γ", "least_direct_gap_eV": 1.53, "band_gap_with_spin_orbit_eV": 1.47}, "measured": ["Measured: band gap 1.7 eV (293 K, optical absorption edge)."], "ground_state": {"method": "r²SCAN+rVV10", "program": "dft", "energy_above_hull_meV_per_atom": 2, "band_gap_eV": 0.98, "magnetic_order": "none"}, "notes_on_the_results": {"notes": ["The gap with spin–orbit coupling is HSE06's, less the 0.06 eV that the coupling takes from the gap in r²SCAN on this structure."]}, "run_times": {"this_property": ["HSE06 single point (16 atoms, 32 k-points): 36 s on 32 vCPUs (AMD EPYC).", "r²SCAN single point, 2 runs (16 atoms): 20 s (24 k-points) and 45 s (96 k-points) on 4 vCPUs (AMD EPYC).", "r²SCAN single point with band energies (16 atoms, 24 k-points, bands at 54 k-points): 28 s on 16 vCPUs (AMD EPYC).", "r²SCAN single point with band energies (16 atoms, 24 k-points, bands at 4 k-points): 25 s on 4 vCPUs (AMD EPYC).", "r²SCAN+SOC single point with band energies (16 atoms, 24 k-points, with a search for the band edges over many further k-points): 2.2 min on 16 vCPUs (AMD EPYC).", "Together these used 68 vCPU-minutes.", "Of these, the runs added for a study of the band edges with spin–orbit coupling (methods run: r²SCAN, r²SCAN+SOC) used 48 vCPU-minutes.", "A calculation may also rest on runs that weren't added for it."]}}